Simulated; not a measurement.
{"formula": "Cs2GeP4O13", "space_group": "P-1", "property": "infrared spectrum", "method": {"name": "r²SCAN, from the harmonic vibrations at Γ and the Born charges", "program": "dft", "known_error": "In our tests of r²SCAN on 200 measured infrared and Raman lines of 41 crystals, half of the frequencies were within 1.6% and nine in ten within 7%, soft ones worst, but no intensity was compared with a measurement."}, "notes": ["By symmetry, the optical modes are 60Ag, seen in Raman spectra alone; and 57Au, seen in infrared spectra alone.", "Only a few kinds of bond are examined in naming a mode's motion, so it may also stretch others.", "The lines are at their harmonic, transverse frequencies. Stability away from Γ wasn't calculated. Intensities are areas, averaged over directions and for a mole of the formula as it's written. A relative one has the largest as 100, and is null where symmetry forbids the line. Only the main shares of the kinetic energy are given.", "The remaining notes are on the crystal's structure and ground state.", "The gap in r²SCAN is typically 20 to 30% too narrow, by our tests."], "structure": {"cell": {"a": 4.984, "b": 7.875, "c": 16.021, "alpha": 84.84, "beta": 84.57, "gamma": 80.96}, "sites": [["Cs", "2i", 0.1699, 0.2461, 0.4877], ["Cs", "2i", 0.2268, 0.2026, 0.9699], ["Ge", "2i", 0.0528, 0.431, 0.2415], ["P", "2i", 0.1644, 0.9136, 0.6955], ["P", "2i", 0.1854, 0.811, 0.2142], ["P", "2i", 0.3866, 0.7246, 0.847], ["P", "2i", 0.4884, 0.5823, 0.3349], ["O", "2i", 0.0118, 0.1037, 0.7111], ["O", "2i", 0.0524, 0.2051, 0.29], ["O", "2i", 0.0568, 0.6574, 0.1936], ["O", "2i", 0.2034, 0.4841, 0.6714], ["O", "2i", 0.2248, 0.5831, 0.8271], ["O", "2i", 0.2383, 0.9324, 0.1419], ["O", "2i", 0.2941, 0.8029, 0.9272], ["O", "2i", 0.3101, 0.9221, 0.6114], ["O", "2i", 0.3082, 0.3495, 0.1558], ["O", "2i", 0.3326, 0.4426, 0.3099], ["O", "2i", 0.3586, 0.8715, 0.7695], ["O", "2i", 0.3886, 0.6485, 0.4173], ["O", "2i", 0.4525, 0.7368, 0.2599]], "relaxed_in": "r²SCAN", "starting_structure": "a calculated one from the Materials Project"}, "values": {"infrared_active_lines": 57, "strongest_line_cm-1": 908, "its_intensity_km_per_mol": 1909, "total_intensity_km_per_mol": 12842, "highest_polar_longitudinal_frequency_cm-1": 1327, "lines": [{"frequency_cm-1": 29, "symmetry": "Ag", "relative_intensity": null, "raman_active": true, "kinetic_energy": "O 49%, P 29%, Ge 18%", "motion": "shifts P₄O₁₃ groups"}, {"frequency_cm-1": 32, "symmetry": "Au", "relative_intensity": 0, "raman_active": false, "kinetic_energy": "Cs 94%"}, {"frequency_cm-1": 41, "symmetry": "Ag", "relative_intensity": null, "raman_active": true, "kinetic_energy": "O 33%, Cs 33%, P 20%"}, {"frequency_cm-1": 43, "symmetry": "Au", "relative_intensity": 1, "raman_active": false, "kinetic_energy": "Cs 64%, O 20%"}, {"frequency_cm-1": 51, "symmetry": "Ag", "relative_intensity": null, "raman_active": true, "kinetic_energy": "Cs 90%"}, {"frequency_cm-1": 52, "symmetry": "Au", "relative_intensity": 0, "raman_active": false, "kinetic_energy": "Cs 90%"}, {"frequency_cm-1": 55, "symmetry": "Ag", "relative_intensity": null, "raman_active": true, "kinetic_energy": "Cs 85%"}, {"frequency_cm-1": 57, "symmetry": "Ag", "relative_intensity": null, "raman_active": true, "kinetic_energy": "Cs 81%"}, {"frequency_cm-1": 63, "symmetry": "Ag", "relative_intensity": null, "raman_active": true, "kinetic_energy": "Cs 78%"}, {"frequency_cm-1": 65, "symmetry": "Ag", "relative_intensity": null, "raman_active": true, "kinetic_energy": "Cs 90%"}, {"frequency_cm-1": 69, "symmetry": "Ag", "relative_intensity": null, "raman_active": true, "kinetic_energy": "Cs 42%, O 29%, P 15%"}, {"frequency_cm-1": 72, "symmetry": "Au", "relative_intensity": 1, "raman_active": false, "kinetic_energy": "Cs 59%, O 23%"}, {"frequency_cm-1": 74, "symmetry": "Ag", "relative_intensity": null, "raman_active": true, "kinetic_energy": "Cs 74%"}, {"frequency_cm-1": 84, "symmetry": "Au", "relative_intensity": 0, "raman_active": false, "kinetic_energy": "Cs 80%"}, {"frequency_cm-1": 85, "symmetry": "Au", "relative_intensity": 1, "raman_active": false, "kinetic_energy": "O 48%, Cs 33%, P 18%"}, {"frequency_cm-1": 89, "symmetry": "Au", "relative_intensity": 2, "raman_active": false, "kinetic_energy": "O 43%, Cs 35%"}, {"frequency_cm-1": 92, "symmetry": "Ag", "relative_intensity": null, "raman_active": true, "kinetic_energy": "O 65%, P 22%", "motion": "bends P₄O₁₃ groups"}, {"frequency_cm-1": 98, "symmetry": "Ag", "relative_intensity": null, "raman_active": true, "kinetic_energy": "O 79%", "motion": "bends P₄O₁₃ groups"}, {"frequency_cm-1": 100, "symmetry": "Au", "relative_intensity": 2, "raman_active": false, "kinetic_energy": "O 66%, Cs 19%"}, {"frequency_cm-1": 131, "symmetry": "Ag", "relative_intensity": null, "raman_active": true, "kinetic_energy": "O 76%, P 18%", "motion": "bends P₄O₁₃ groups"}, {"frequency_cm-1": 132, "symmetry": "Au", "relative_intensity": 2, "raman_active": false, "kinetic_energy": "O 75%, P 19%", "motion": "bends P₄O₁₃ groups"}, {"frequency_cm-1": 140, "symmetry": "Au", "relative_intensity": 0, "raman_active": false, "kinetic_energy": "O 82%, P 16%", "motion": "turns P₄O₁₃ groups"}, {"frequency_cm-1": 141, "symmetry": "Ag", "relative_intensity": null, "raman_active": true, "kinetic_energy": "O 82%, P 15%", "motion": "turns P₄O₁₃ groups"}, {"frequency_cm-1": 175, "symmetry": "Ag", "relative_intensity": null, "raman_active": true, "kinetic_energy": "O 67%, Ge 16%, P 16%", "motion": "bends P₄O₁₃ groups"}, {"frequency_cm-1": 175, "symmetry": "Au", "relative_intensity": 0, "raman_active": false, "kinetic_energy": "O 68%, Ge 16%, P 16%", "motion": "bends P₄O₁₃ groups"}, {"frequency_cm-1": 184, "symmetry": "Ag", "relative_intensity": null, "raman_active": true, "kinetic_energy": "O 86%", "motion": "bends P₄O₁₃ groups"}, {"frequency_cm-1": 186, "symmetry": "Au", "relative_intensity": 0, "raman_active": false, "kinetic_energy": "O 85%", "motion": "bends P₄O₁₃ groups"}, {"frequency_cm-1": 189, "symmetry": "Ag", "relative_intensity": null, "raman_active": true, "kinetic_energy": "O 86%", "motion": "bends P₄O₁₃ groups"}, {"frequency_cm-1": 189, "symmetry": "Au", "relative_intensity": 2, "raman_active": false, "kinetic_energy": "O 86%", "motion": "bends P₄O₁₃ groups"}, {"frequency_cm-1": 219, "symmetry": "Ag", "relative_intensity": null, "raman_active": true, "kinetic_energy": "O 75%, P 23%"}, {"frequency_cm-1": 219, "symmetry": "Au", "relative_intensity": 0, "raman_active": false, "kinetic_energy": "O 76%, P 23%"}, {"frequency_cm-1": 229, "symmetry": "Au", "relative_intensity": 0, "raman_active": false, "kinetic_energy": "O 85%", "motion": "bends P₄O₁₃ groups"}, {"frequency_cm-1": 230, "symmetry": "Ag", "relative_intensity": null, "raman_active": true, "kinetic_energy": "O 86%", "motion": "bends P₄O₁₃ groups"}, {"frequency_cm-1": 239, "symmetry": "Au", "relative_intensity": 0, "raman_active": false, "kinetic_energy": "O 82%", "motion": "bends P₄O₁₃ groups"}, {"frequency_cm-1": 240, "symmetry": "Ag", "relative_intensity": null, "raman_active": true, "kinetic_energy": "O 82%", "motion": "bends P₄O₁₃ groups"}, {"frequency_cm-1": 246, "symmetry": "Ag", "relative_intensity": null, "raman_active": true, "kinetic_energy": "O 85%", "motion": "bends P₄O₁₃ groups"}, {"frequency_cm-1": 246, "symmetry": "Au", "relative_intensity": 0, "raman_active": false, "kinetic_energy": "O 85%", "motion": "bends P₄O₁₃ groups"}, {"frequency_cm-1": 250, "symmetry": "Au", "relative_intensity": 4, "raman_active": false, "kinetic_energy": "O 64%, Ge 25%", "motion": "bends P₄O₁₃ groups"}, {"frequency_cm-1": 251, "symmetry": "Ag", "relative_intensity": null, "raman_active": true, "kinetic_energy": "O 64%, Ge 25%", "motion": "bends P₄O₁₃ groups"}, {"frequency_cm-1": 283, "symmetry": "Ag", "relative_intensity": null, "raman_active": true, "kinetic_energy": "O 86%", "motion": "bends P₄O₁₃ groups"}, {"frequency_cm-1": 283, "symmetry": "Au", "relative_intensity": 0, "raman_active": false, "kinetic_energy": "O 86%", "motion": "bends P₄O₁₃ groups"}, {"frequency_cm-1": 299, "symmetry": "Au", "relative_intensity": 6, "raman_active": false, "kinetic_energy": "O 63%, Ge 19%, P 17%", "motion": "bends P₄O₁₃ groups"}, {"frequency_cm-1": 300, "symmetry": "Ag", "relative_intensity": null, "raman_active": true, "kinetic_energy": "O 65%, Ge 18%, P 17%", "motion": "bends P₄O₁₃ groups"}, {"frequency_cm-1": 304, "symmetry": "Au", "relative_intensity": 24, "raman_active": false, "kinetic_energy": "O 59%, Ge 34%"}, {"frequency_cm-1": 304, "symmetry": "Ag", "relative_intensity": null, "raman_active": true, "kinetic_energy": "O 59%, Ge 34%"}, {"frequency_cm-1": 316, "symmetry": "Ag", "relative_intensity": null, "raman_active": true, "kinetic_energy": "O 83%", "motion": "bends P₄O₁₃ groups"}, {"frequency_cm-1": 317, "symmetry": "Au", "relative_intensity": 1, "raman_active": false, "kinetic_energy": "O 83%", "motion": "bends P₄O₁₃ groups"}, {"frequency_cm-1": 324, "symmetry": "Ag", "relative_intensity": null, "raman_active": true, "kinetic_energy": "O 79%", "motion": "bends P₄O₁₃ groups"}, {"frequency_cm-1": 324, "symmetry": "Au", "relative_intensity": 9, "raman_active": false, "kinetic_energy": "O 79%", "motion": "bends P₄O₁₃ groups"}, {"frequency_cm-1": 338, "symmetry": "Au", "relative_intensity": 2, "raman_active": false, "kinetic_energy": "O 74%, P 16%", "motion": "bends P₄O₁₃ groups"}, {"frequency_cm-1": 338, "symmetry": "Ag", "relative_intensity": null, "raman_active": true, "kinetic_energy": "O 74%, P 15%", "motion": "bends P₄O₁₃ groups"}, {"frequency_cm-1": 344, "symmetry": "Ag", "relative_intensity": null, "raman_active": true, "kinetic_energy": "O 62%, Ge 25%", "motion": "bends P₄O₁₃ groups"}, {"frequency_cm-1": 344, "symmetry": "Au", "relative_intensity": 19, "raman_active": false, "kinetic_energy": "O 62%, Ge 25%", "motion": "bends P₄O₁₃ groups"}, {"frequency_cm-1": 372, "symmetry": "Ag", "relative_intensity": null, "raman_active": true, "kinetic_energy": "O 80%", "motion": "bends P₄O₁₃ groups"}, {"frequency_cm-1": 372, "symmetry": "Au", "relative_intensity": 3, "raman_active": false, "kinetic_energy": "O 80%", "motion": "bends P₄O₁₃ groups"}, {"frequency_cm-1": 386, "symmetry": "Au", "relative_intensity": 4, "raman_active": false, "kinetic_energy": "O 86%", "motion": "bends P₄O₁₃ groups"}, {"frequency_cm-1": 386, "symmetry": "Ag", "relative_intensity": null, "raman_active": true, "kinetic_energy": "O 86%", "motion": "bends P₄O₁₃ groups"}, {"frequency_cm-1": 394, "symmetry": "Au", "relative_intensity": 3, "raman_active": false, "kinetic_energy": "O 74%, P 17%", "motion": "bends P₄O₁₃ groups"}, {"frequency_cm-1": 395, "symmetry": "Ag", "relative_intensity": null, "raman_active": true, "kinetic_energy": "O 74%, P 17%", "motion": "bends P₄O₁₃ groups"}, {"frequency_cm-1": 403, "symmetry": "Ag", "relative_intensity": null, "raman_active": true, "kinetic_energy": "O 87%", "motion": "bends P₄O₁₃ groups"}, {"frequency_cm-1": 403, "symmetry": "Au", "relative_intensity": 2, "raman_active": false, "kinetic_energy": "O 87%", "motion": "bends P₄O₁₃ groups"}, {"frequency_cm-1": 430, "symmetry": "Au", "relative_intensity": 11, "raman_active": false, "kinetic_energy": "O 89%", "motion": "bends P₄O₁₃ groups"}, {"frequency_cm-1": 431, "symmetry": "Ag", "relative_intensity": null, "raman_active": true, "kinetic_energy": "O 89%", "motion": "bends P₄O₁₃ groups"}, {"frequency_cm-1": 438, "symmetry": "Ag", "relative_intensity": null, "raman_active": true, "kinetic_energy": "O 66%, P 34%", "motion": "bends P₄O₁₃ groups"}, {"frequency_cm-1": 438, "symmetry": "Au", "relative_intensity": 0, "raman_active": false, "kinetic_energy": "O 66%, P 33%", "motion": "bends P₄O₁₃ groups"}, {"frequency_cm-1": 477, "symmetry": "Ag", "relative_intensity": null, "raman_active": true, "kinetic_energy": "O 66%, P 30%", "motion": "bends P₄O₁₃ groups"}, {"frequency_cm-1": 477, "symmetry": "Au", "relative_intensity": 8, "raman_active": false, "kinetic_energy": "O 66%, P 30%", "motion": "bends P₄O₁₃ groups"}, {"frequency_cm-1": 503, "symmetry": "Au", "relative_intensity": 25, "raman_active": false, "kinetic_energy": "O 71%, P 27%", "motion": "bends P₄O₁₃ groups"}, {"frequency_cm-1": 503, "symmetry": "Ag", "relative_intensity": null, "raman_active": true, "kinetic_energy": "O 71%, P 27%", "motion": "bends P₄O₁₃ groups"}, {"frequency_cm-1": 520, "symmetry": "Ag", "relative_intensity": null, "raman_active": true, "kinetic_energy": "O 78%, P 22%", "motion": "bends P₄O₁₃ groups"}, {"frequency_cm-1": 520, "symmetry": "Au", "relative_intensity": 0, "raman_active": false, "kinetic_energy": "O 78%, P 22%", "motion": "bends P₄O₁₃ groups"}, {"frequency_cm-1": 550, "symmetry": "Au", "relative_intensity": 8, "raman_active": false, "kinetic_energy": "O 64%, P 33%", "motion": "bends P₄O₁₃ groups"}, {"frequency_cm-1": 550, "symmetry": "Ag", "relative_intensity": null, "raman_active": true, "kinetic_energy": "O 66%, P 33%", "motion": "bends P₄O₁₃ groups"}, {"frequency_cm-1": 558, "symmetry": "Ag", "relative_intensity": null, "raman_active": true, "kinetic_energy": "O 86%", "motion": "bends P₄O₁₃ groups"}, {"frequency_cm-1": 559, "symmetry": "Au", "relative_intensity": 1, "raman_active": false, "kinetic_energy": "O 88%", "motion": "bends P₄O₁₃ groups"}, {"frequency_cm-1": 565, "symmetry": "Au", "relative_intensity": 9, "raman_active": false, "kinetic_energy": "O 73%, P 25%", "motion": "bends P₄O₁₃ groups"}, {"frequency_cm-1": 570, "symmetry": "Ag", "relative_intensity": null, "raman_active": true, "kinetic_energy": "O 80%, P 18%", "motion": "bends P₄O₁₃ groups"}, {"frequency_cm-1": 573, "symmetry": "Au", "relative_intensity": 1, "raman_active": false, "kinetic_energy": "O 90%", "motion": "bends P₄O₁₃ groups"}, {"frequency_cm-1": 575, "symmetry": "Ag", "relative_intensity": null, "raman_active": true, "kinetic_energy": "O 84%, P 15%", "motion": "bends P₄O₁₃ groups"}, {"frequency_cm-1": 606, "symmetry": "Au", "relative_intensity": 14, "raman_active": false, "kinetic_energy": "O 66%, P 25%", "motion": "bends P₄O₁₃ groups"}, {"frequency_cm-1": 607, "symmetry": "Ag", "relative_intensity": null, "raman_active": true, "kinetic_energy": "O 68%, P 24%", "motion": "bends P₄O₁₃ groups"}, {"frequency_cm-1": 617, "symmetry": "Au", "relative_intensity": 4, "raman_active": false, "kinetic_energy": "O 76%, P 22%", "motion": "bends P₄O₁₃ groups"}, {"frequency_cm-1": 618, "symmetry": "Ag", "relative_intensity": null, "raman_active": true, "kinetic_energy": "O 73%, P 24%", "motion": "bends P₄O₁₃ groups"}, {"frequency_cm-1": 620, "symmetry": "Au", "relative_intensity": 9, "raman_active": false, "kinetic_energy": "O 67%, P 26%", "motion": "bends P₄O₁₃ groups"}, {"frequency_cm-1": 631, "symmetry": "Ag", "relative_intensity": null, "raman_active": true, "kinetic_energy": "O 71%, P 21%", "motion": "bends P₄O₁₃ groups"}, {"frequency_cm-1": 709, "symmetry": "Au", "relative_intensity": 3, "raman_active": false, "kinetic_energy": "O 56%, P 44%", "motion": "stretches P–O symmetrically"}, {"frequency_cm-1": 710, "symmetry": "Ag", "relative_intensity": null, "raman_active": true, "kinetic_energy": "O 56%, P 43%", "motion": "stretches P–O symmetrically"}, {"frequency_cm-1": 743, "symmetry": "Au", "relative_intensity": 15, "raman_active": false, "kinetic_energy": "P 53%, O 45%", "motion": "stretches P–O"}, {"frequency_cm-1": 749, "symmetry": "Ag", "relative_intensity": null, "raman_active": true, "kinetic_energy": "P 53%, O 45%", "motion": "stretches P–O symmetrically"}, {"frequency_cm-1": 768, "symmetry": "Au", "relative_intensity": 1, "raman_active": false, "kinetic_energy": "P 63%, O 37%", "motion": "stretches P–O"}, {"frequency_cm-1": 769, "symmetry": "Ag", "relative_intensity": null, "raman_active": true, "kinetic_energy": "P 63%, O 37%", "motion": "stretches P–O"}, {"frequency_cm-1": 908, "symmetry": "Au", "relative_intensity": 100, "raman_active": false, "kinetic_energy": "O 83%, P 16%", "motion": "stretches P–O antisymmetrically"}, {"frequency_cm-1": 911, "symmetry": "Ag", "relative_intensity": null, "raman_active": true, "kinetic_energy": "O 83%, P 17%", "motion": "stretches P–O antisymmetrically"}, {"frequency_cm-1": 941, "symmetry": "Ag", "relative_intensity": null, "raman_active": true, "kinetic_energy": "O 79%, P 21%", "motion": "stretches P–O"}, {"frequency_cm-1": 941, "symmetry": "Au", "relative_intensity": 13, "raman_active": false, "kinetic_energy": "O 79%, P 21%", "motion": "stretches P–O"}, {"frequency_cm-1": 983, "symmetry": "Ag", "relative_intensity": null, "raman_active": true, "kinetic_energy": "O 62%, P 38%", "motion": "stretches P–O antisymmetrically"}, {"frequency_cm-1": 983, "symmetry": "Au", "relative_intensity": 1, "raman_active": false, "kinetic_energy": "O 61%, P 39%", "motion": "stretches P–O antisymmetrically"}, {"frequency_cm-1": 1018, "symmetry": "Au", "relative_intensity": 73, "raman_active": false, "kinetic_energy": "O 72%, P 28%", "motion": "stretches P–O"}, {"frequency_cm-1": 1020, "symmetry": "Ag", "relative_intensity": null, "raman_active": true, "kinetic_energy": "O 77%, P 23%", "motion": "stretches P–O"}, {"frequency_cm-1": 1023, "symmetry": "Au", "relative_intensity": 13, "raman_active": false, "kinetic_energy": "O 86%", "motion": "stretches P–O"}, {"frequency_cm-1": 1024, "symmetry": "Ag", "relative_intensity": null, "raman_active": true, "kinetic_energy": "O 83%, P 17%", "motion": "stretches P–O"}, {"frequency_cm-1": 1031, "symmetry": "Ag", "relative_intensity": null, "raman_active": true, "kinetic_energy": "O 72%, P 28%", "motion": "stretches P–O antisymmetrically"}, {"frequency_cm-1": 1032, "symmetry": "Au", "relative_intensity": 74, "raman_active": false, "kinetic_energy": "O 71%, P 29%", "motion": "stretches P–O antisymmetrically"}, {"frequency_cm-1": 1046, "symmetry": "Au", "relative_intensity": 37, "raman_active": false, "kinetic_energy": "O 84%, P 15%", "motion": "stretches P–O"}, {"frequency_cm-1": 1054, "symmetry": "Ag", "relative_intensity": null, "raman_active": true, "kinetic_energy": "O 77%, P 23%", "motion": "stretches P–O"}, {"frequency_cm-1": 1059, "symmetry": "Au", "relative_intensity": 15, "raman_active": false, "kinetic_energy": "O 89%", "motion": "stretches P–O"}, {"frequency_cm-1": 1064, "symmetry": "Ag", "relative_intensity": null, "raman_active": true, "kinetic_energy": "O 93%", "motion": "stretches P–O"}, {"frequency_cm-1": 1122, "symmetry": "Au", "relative_intensity": 0, "raman_active": false, "kinetic_energy": "O 76%, P 24%", "motion": "stretches P–O"}, {"frequency_cm-1": 1123, "symmetry": "Ag", "relative_intensity": null, "raman_active": true, "kinetic_energy": "O 76%, P 24%", "motion": "stretches P–O"}, {"frequency_cm-1": 1231, "symmetry": "Au", "relative_intensity": 80, "raman_active": false, "kinetic_energy": "O 59%, P 41%", "motion": "stretches P–O antisymmetrically"}, {"frequency_cm-1": 1242, "symmetry": "Ag", "relative_intensity": null, "raman_active": true, "kinetic_energy": "O 59%, P 41%", "motion": "stretches P–O antisymmetrically"}, {"frequency_cm-1": 1247, "symmetry": "Ag", "relative_intensity": null, "raman_active": true, "kinetic_energy": "O 58%, P 42%", "motion": "stretches P–O antisymmetrically"}, {"frequency_cm-1": 1251, "symmetry": "Au", "relative_intensity": 0, "raman_active": false, "kinetic_energy": "O 58%, P 42%", "motion": "stretches P–O antisymmetrically"}, {"frequency_cm-1": 1283, "symmetry": "Au", "relative_intensity": 54, "raman_active": false, "kinetic_energy": "O 57%, P 43%", "motion": "stretches P–O antisymmetrically"}, {"frequency_cm-1": 1299, "symmetry": "Ag", "relative_intensity": null, "raman_active": true, "kinetic_energy": "O 57%, P 43%", "motion": "stretches P–O antisymmetrically"}, {"frequency_cm-1": 1302, "symmetry": "Au", "relative_intensity": 9, "raman_active": false, "kinetic_energy": "O 57%, P 43%", "motion": "stretches P–O antisymmetrically"}, {"frequency_cm-1": 1322, "symmetry": "Ag", "relative_intensity": null, "raman_active": true, "kinetic_energy": "O 56%, P 44%", "motion": "stretches P–O"}]}, "ground_state": {"method": "r²SCAN", "program": "dft", "energy_above_hull_meV_per_atom": 0, "magnetic_order": "none"}, "notes_on_the_results": {"notes": ["The Born charges, as means over directions and each element's atoms, are 1.38 for Cs, 4.12 for Ge, 3.46 for P and −1.59 for O. A line's dipole needn't follow from the mean Born charges, since their principal values run from 1.13 to 1.64 for Cs, from 3.14 to 4.91 for Ge and from −3.40 to −0.76 for O."]}, "run_times": {"this_property": ["r²SCAN DFPT Γ-point phonons, permittivity and Born charges with their ground state (40 atoms, 18 k-points, further k-points of its own for the field's response): 7.9 min on 16 vCPUs (Intel Xeon)."]}}